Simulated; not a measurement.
{"formula": "AgZn4Ga", "space_group": "F-43m", "property": "orbital make-up of the electronic states", "method": {"name": "r²SCAN, with Löwdin's projections of the states", "program": "our DFT code", "known_error": "In our tests on 61 crystals, our DFT code and VASP agreed within 0.05 eV on a centre and 1 point on a share nine times in ten, but another choice of orbitals often changes a share by 10 to 60% of itself, and typically moves a centre by 0.1 eV, or by 0.3 for an early metal's d and 0.7 for a metal's p."}, "notes": ["Our DFT code projects the states on free atoms' orbitals, made orthogonal by Löwdin's method, and our own script averages over energy, so counts and shares are approximate.", "A shell's centre is the mean energy of the middle 80% of its filled states, over all its element's atoms, and its marks are the means around their 10% and 90% points. Its count includes its share of the bonds, so a formally empty shell has one too.", "In our tests against measurement (in arXiv:1505.05245 and arXiv:2007.11150), r²SCAN put the d states of Zn and Cd 1.6 to 3.2 eV too high.", "Energies are from the Fermi level, and states are counted down to −12 eV, or −17 for Zn 3d, Ga 4s and Ga 4p. A shell may have gaps between its marks, so its centre is a mean and needn't be a level. Weight in a distant band can pull a mark far out, and the centre too.", "Densities of states are of both spins, and are converged to about 5%, except beside narrow peaks and in dips. Those at the Fermi level are averaged over about 0.1 eV, so beside a steep edge they take in its tail."], "caution": "Some of these results are doubtful; see the notes after them.", "structure": {"cell": {"a": 7.197}, "sites": [["Ag", "4a", 0, 0, 0], ["Zn", "16e", 0.6254, 0.6254, 0.6254], ["Ga", "4c", 0.25, 0.25, 0.25]], "relaxed_in": "r²SCAN", "starting_structure": "a calculated one from the Alexandria database"}, "values": {"filled_shells": {"Ag 4d": {"electrons_per_atom": 9.8, "centre_eV": -5.16, "lower_mark_eV": -6.2, "upper_mark_eV": -4.2}, "Zn 3d": {"electrons_per_atom": 10.0, "centre_eV": -8.12, "lower_mark_eV": -8.8, "upper_mark_eV": -7.5}, "Ga 4s": {"electrons_per_atom": 1.7, "centre_eV": -5.9, "lower_mark_eV": -9.4, "upper_mark_eV": -1.2}, "Ga 4p": {"electrons_per_atom": 3.0, "centre_eV": -3.81, "lower_mark_eV": -8.2, "upper_mark_eV": -1.0}}, "states_at_the_fermi_level_per_eV_per_atom": 0.24, "mean_states_per_eV_per_atom_in_ranges_from_the_fermi_level": {"−1.5 to 0 eV": 0.24, "−0.3 to 0 eV": 0.28, "0 to 0.3 eV": 0.21, "0 to 1.5 eV": 0.27}, "shares_at_the_fermi_level_percent": {"Ga 4p": 20, "Ga 4s": 8, "Ag 4d": 3, "Zn 3d": 2, "the rest": 66}, "states_at_the_fermi_level_per_eV_per_atom_of_its_element": {"Ag 4d": 0.049, "Zn 3d": 0.007, "Ga 4s": 0.11, "Ga 4p": 0.29}}, "ground_state": {"method": "r²SCAN", "program": "our DFT code", "energy_above_hull_meV_per_atom": 97, "magnetic_order": "none"}, "notes_on_the_results": {"notes": ["Within 1.5 eV of the Fermi level the density of states, per eV and atom and averaged over about 0.1 eV, is highest (0.42) at −0.50 eV. It stays above half of that from −0.72 to +0.13 eV. Within 1.5 eV of the Fermi level it is lowest (0.12) at −0.95 eV.", "The rest of the states lies in shells that aren't named, such as most elements' outer s, or in no orbital, as between the atoms. At the Fermi level it is so large that the named shells are a poor description. Most metals' empty p shells aren't projected on, so their neighbours' counts and shares take in part of that weight."]}, "run_times": {"this_property": ["Our DFT code, r²SCAN single point with density of states (6 atoms, 9×9×9 k-mesh, 16×16×16 k-mesh for the density of states): 42 s on 4 vCPUs (Intel Xeon)."]}}